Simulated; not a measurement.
{"formula": "LaCo2AsN", "space_group": "Cmcm", "property": "pair of antisites", "of": {"defect": "As and Co on each other's sites", "ends_as": "another defect, in which an exchanged atom lies far from the site that it was given", "charge": 0}, "method": {"name": "r²SCAN supercell, relaxed in a fixed cell", "program": "dft", "known_error": "It wasn't checked against measurement; in our tests larger cells changed it by up to 0.52 eV, and may change it by more where the two atoms aren't neighbours or leave their sites."}, "notes": ["Two nearby atoms of unlike elements, from among As, Co and La, were exchanged in an antiferromagnetic supercell of 60 atoms that repeats every 10.6 Å, and all atoms were relaxed in the fixed cell.", "The remaining notes are on the crystal's structure and ground state.", "r²SCAN can give a metal moments that are too large, or that the real one lacks, and can choose the wrong order.", "r²SCAN puts the magnetic metals Cr, Fe and Co too low in energy beside many of their compounds, so this crystal's energy above the hull may be too high."], "caution": "Some of these results are doubtful; see the notes after them.", "structure": {"cell": {"a": 3.768, "b": 11.085, "c": 7}, "sites": [["La", "4c", 0, 0.4581, 0.25], ["Co", "8f", 0, 0.1671, 0.0521], ["As", "4c", 0, 0.7306, 0.25], ["N", "4a", 0, 0, 0]], "relaxed_in": "r²SCAN", "starting_structure": "a calculated one from the Materials Project"}, "values": {"energy_to_exchange_two_nearby_atoms_eV": 2.46}, "ground_state": {"method": "r²SCAN", "program": "dft", "energy_above_hull_meV_per_atom": 19, "magnetic_order": "antiferromagnetic"}, "notes_on_the_results": {"notes": ["Those differ slightly, which adds to the error of any difference between the runs, and can by itself fail a check.", "The cheapest pair that stays exchanged is As–Co (2.40 Å), whose exchange takes 2.46 eV.", "The exchanged As ends 1.2 Å from the site that it was given, so the energy is that of what the swap turns into, and not of a plain pair of antisites. The distances that shorten by 0.4 Å or more, to under 3.6 Å, are 2 As–Co from 2.73 to 2.28 Å, 1 Co–La from 4.08 to 3.26 Å, 1 As–La from 4.66 to 3.36 Å, 2 As–Co from 4.00 to 3.34 Å, 2 As–Co from 4.38 to 3.57 Å, 1 Co–N from 3.64 to 3.23 Å and 2 more, which may include new bonds. In all, 1 As and 1 Co move by 0.9 to 1.2 Å.", "The exchanged atoms' moments: Co +1.8 μB, against −1.4 on its own site. Each is counted in a sphere whose size follows the atom's shortest bond, so part of a change can come from that. It has a net moment of 3.38 μB.", "The swap is set against the supercell relaxed without it, which lies 0.07 eV under the undistorted crystal. A learned potential (PET-OMat) gave DFT its first guesses, and found no other low minimum by pushing the atoms around this pair, leaving aside any in which it goes back. Also relaxed: As–Co (2.44 Å), 0.67 eV higher. That comparison is only on the relaxation's coarser k-points. Co–La (3.15 Å) doesn't count, since on relaxing one of the two atoms goes back to its own site. Further pairs were relaxed only with that potential, which puts Co–La (3.51 Å), Co–La (3.29 Å), As–La (3.02 Å) and As–La (3.15 Å) higher, though it can misrank them."]}, "run_times": {"this_property": ["The learned potential PET-OMat, relaxations of a supercell with an antisite pair (60 atoms, 7 defect positions): 40 s on 16 vCPUs (AMD EPYC).", "r²SCAN relaxation in a fixed cell, with its SCF unconverged (60 atoms, 16 k-points, spin-polarised): 14 min on 16 vCPUs (AMD EPYC).", "r²SCAN relaxation in a fixed cell (60 atoms, 16 k-points, spin-polarised, 10 steps): 81 min on 32 vCPUs (AMD EPYC).", "r²SCAN single point, 7 runs (spin-polarised): from 41 s (10 atoms, 1,152 k-points) to 12 min (60 atoms, 192 k-points) on 16 vCPUs (AMD EPYC), summing to 29 min.", "r²SCAN single point (10 atoms, 96 k-points, spin-polarised): 21 s on 4 vCPUs (AMD EPYC).", "r²SCAN relaxation in a fixed cell, 4 runs (60 atoms, 16 k-points, spin-polarised): from 4.6 min (8 steps) to 9.4 min (23 steps) on 16 vCPUs (AMD EPYC), summing to 29 min.", "Together these used 62 vCPU-hours.", "Its runs, timed or not, include those on the perfect crystal."]}}